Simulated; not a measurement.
{"step": "N2* → 2 N*", "face": "β-Mo₂N(001)", "about": "Part of a network of reactions for the thermal atomic layer deposition of Mo2N on itself. The slab was cut from the crystal at rev-vdW-DF2's lattice (a = 4.244, c = 7.987 Å), and is 10.3 Å thick, with its lowest 67% of atoms held and Mo and N outermost. In rev-vdW-DF2 it had the lowest surface energy of 12 endings with the film's own formula, of 8 low-index faces that aren't polar, each in its smallest cell. In rev-vdW-DF2's tests of this slab with Cl, CO and an adatom, a finer k-mesh than the energies' moved an energy of adsorption by up to 0.03 eV (1.3%), a wider cell (where the site was the same) by 0.01 eV (0.4%), and more held layers by 0.01 eV (0.6%), where the percentages are of those energies' mean size. In rev-vdW-DF2 3.5% of the bulk crystal's phonon modes are imaginary, down to 125i cm⁻¹, so it may distort, though this slab didn't. By that functional's static energies this ending would take up more N wherever the film is stable, so a lone fragment here binds to a face that would probably be partly covered. Vibrations are taken on a rigid slab, so by the reduced mass the stretch of a bond to one of its N, other than H's, can be a quarter or more too low. The film is taken to be this form of the crystal, though it may grow in another, or be amorphous.", "method": "Plane-wave PAW DFT in our DFT code. rev-vdW-DF2 made the structures and vibrations, from starts that learned potentials proposed, and r²SCAN+rVV10, optB88-vdW and RPBE are single points on those structures. optB88-vdW is close kin to rev-vdW-DF2, so their agreement shows little, and RPBE has no dispersion, so it binds large fragments too weakly. A star marks what is adsorbed. Each fragment is alone in its cell on a clean face, where a film that grows is crowded and rough. Energies are electronic, with no zero-point energy unless they say so. The slab is Mo72N36, with its lowest 72 atoms held, in a cell of 1.08 nm² by 25 Å, with a dipole correction. Its k-mesh is 2×2 shifted for structures and 3×3 shifted for energies, which are extrapolated from a Gaussian smearing of 0.2 eV. Each energy had a search for lower electronic states. rev-vdW-DF2's also tested for a magnet, and the other methods have spin only where it found one. Wavenumbers are with the slab held still, so by the reduced mass the stretch of a bond to one of its atoms is too low, by up to about half where that atom is much the lighter. Reactants and products are each at their lowest found, and apart, from runs that aren't among those timed here. Free molecules and solids were relaxed in rev-vdW-DF2 too, in cells and meshes of their own, and each method has one cutoff for them and the slab. Atoms count as bonded within 1.22 times the sum of their covalent radii plus 0.1 Å, and hollows of different stacking aren't told apart.", "search": "The learned potential PET-MAD began 18 scans and 40 guesses with the bonds half made, and refined the lowest, which it also tried at 24 other places. Another learned potential climbed from 32 copies of the lowest tops. DFT tried 1 of the lowest paths, and a lower one may exist. Moves between sites and conformers are taken to be faster than the step. One calculator jumped between all these structures, which is the likely cause of any warning on its trajectory's energy.", "known_errors": ["Against 15 barriers of small molecules on Ru, Rh, Ir and NiAl, derived from measurements (three are those of functionals that match molecular beams, one of them RPBE), the mean absolute error was 0.41 eV (46% of the mean size) in rev-vdW-DF2, 0.50 (55%) in r²SCAN+rVV10, 0.35 (39%) in optB88-vdW and 0.16 (18%) in RPBE. On average rev-vdW-DF2 put the 7 from the gas 0.56 eV (77%) too low, the 5 splittings on the surface 0.29 eV (31%) too low and the 3 recombinations 0.28 eV (22%) too high. In rev-vdW-DF2, 29 differences between them of over 0.2 eV (0.87 on average) were 58% off, and 86% had the right sign. So rev-vdW-DF2 missed our pass mark (0.2 eV and 25%, with differences under 50% off and 85% right in sign). RPBE met it. Trends between faces are barely tested. No measured case had a halogen, a precursor or a large ligand, or was on Mo or a silicide.", "A random 162 steps were searched again on PET-MAD alone, about three times as hard and from another seed. In rev-vdW-DF2 its top was over 0.1 eV lower (about 14% of a typical barrier) in 24, and that much higher in 11. Only 10 of the lower ones were converged saddles that lead to the products, and those were at most 0.5 eV lower.", "As a test of the program alone, VASP made r²SCAN+rVV10 single points on the same structures for 1099 steps of smaller fragments without spin. Its barriers differed from our DFT code's by a mean 0.004 eV (0.6% of their mean size), and by at most 0.03."], "outcome": "The top is a saddle that was converged on DFT's forces, with a negative curvature along its mode. DFT relaxations from its two sides gave the structures before and after it. Those could stop at 0.05 eV/Å, so either may be a shelf and no true minimum.", "top_above_the_reactants_eV": {"rev-vdW-DF2": 1.47, "r²SCAN+rVV10": 1.47, "optB88-vdW": 1.39, "RPBE": 1.45, "range": "0.08 eV, 6% of their mean size (0.08 eV without RPBE)"}, "top_above_the_free_molecule_eV": {"rev-vdW-DF2": 0.02, "r²SCAN+rVV10": -0.05, "optB88-vdW": 0.02, "RPBE": 0.9, "range": "0.95 eV, 384% of their mean size (0.07 eV without RPBE)", "signs": "differ, but only by RPBE's"}, "reaction_energy_eV": {"rev-vdW-DF2": -1.16, "r²SCAN+rVV10": -1.11, "optB88-vdW": -1.17, "RPBE": -1.05, "range": "0.12 eV, 11% of their mean size (0.06 eV without RPBE)", "signs": "agree"}, "rates": {"about": "By transition-state theory, at kT/h over the highest in free energy of the top and the two sides, with no tunnelling, diffusion or count of equivalent paths. Where two fragments meet, a constant is per site, and is to be multiplied by both coverages. The adsorbate's atoms vibrate harmonically on a rigid slab, with imaginary modes and those under 50 cm⁻¹ raised to that, which understates the entropy of what is loosely bound.", "°C": [200, 300, 400], "forward": {"rev-vdW-DF2_zero_point_change_to_the_top_eV": -0.06, "rev-vdW-DF2_prefactor_over_the_top_at_300_°C_per_s": "1.2e+13", "log10_rate_constant_per_s": {"rev-vdW-DF2": [-2.0, 0.7, 2.6], "r²SCAN+rVV10": [-2.0, 0.7, 2.6], "optB88-vdW": [-1.2, 1.4, 3.2], "RPBE": [-1.7, 0.9, 2.8], "range": [0.8, 0.7, 0.6], "range_without_RPBE": [0.8, 0.7, 0.6]}}, "backward": {"rev-vdW-DF2_zero_point_change_to_the_top_eV": 0.0, "rev-vdW-DF2_prefactor_over_the_top_at_300_°C_per_s": "4.4e+12", "log10_rate_constant_per_s": {"rev-vdW-DF2": [-15.4, -10.5, -7.1], "r²SCAN+rVV10": [-14.9, -10.1, -6.7], "optB88-vdW": [-14.7, -9.9, -6.6], "RPBE": [-14.0, -9.4, -6.1], "range": [1.4, 1.1, 1.0], "range_without_RPBE": [0.7, 0.6, 0.5]}}, "from_the_gas": {"about": "Of an ideal gas that is trapped at every collision, and then either leaves or takes this step, on 15 sites a nm².", "collisions_per_site_and_s_at_10_Pa": [15000.0, 14000.0, 13000.0], "log10_chance_per_collision": {"rev-vdW-DF2": [-3.8, -3.7, -3.6], "r²SCAN+rVV10": [-3.1, -3.1, -3.1], "optB88-vdW": [-3.7, -3.7, -3.6], "RPBE": [-13.1, -11.4, -10.2], "range": [10.0, 8.3, 7.1], "range_without_RPBE": [0.7, 0.6, 0.5]}}}, "in_rev-vdW-DF2": {"apart": {"N2*": "N to 2 Mo (×2)", "N*": "N to 4 Mo"}, "along_the_path": {"before": {"eV_against_the_top_on_the_structures_mesh": -1.46, "parting_N1–N2_Å": 1.32, "bonded": "N to 2 Mo (×2)"}, "top": {"eV_against_the_top_on_the_structures_mesh": 0.0, "parting_N1–N2_Å": 2.15, "bonded": "N to 2 Mo (×2)"}, "after": {"eV_against_the_top_on_the_structures_mesh": -0.02, "parting_N1–N2_Å": 2.37, "bonded": "N to 2 Mo (×2)"}}, "at_the_top": {"bonds_to_the_slab_Å": {"N1–Mo(s)": [1.83, 2.05], "N2–Mo(s)": [1.83, 2.05]}, "bader_charge_e": -1.73, "bader_charges_e": {"N1": -0.87, "N2": -0.87}, "work_function_eV": {"clean": 4.15, "with_it": 4.61}, "d_band_centre_of_the_bonded_atoms_when_clean_eV": -0.3, "largest_move_of_a_slab_atom_Å": 0.28, "wavenumbers_cm-1": "153i 269 371 377 579 647", "structure_Å": "N1 0.00 0.00 1.10; N2 -2.14 -0.18 1.11; Mo(s) 0.41 1.28 -0.14; Mo(s) 0.37 -1.53 -0.21; Mo(s) -2.55 -1.46 -0.14; Mo(s) -2.51 1.35 -0.21"}}, "notes": ["No barrier was sought between the gas and its adsorbed state."], "run_times": ["a search for a fragment's poses with the learned potential PET-MAD (110 atoms): 237 s on 16 vCPUs (Intel Xeon).", "a search for a step's saddles with the learned potential PET-MAD (110 atoms): 909 s on 16 vCPUs (AMD EPYC).", "rev-vdW-DF2 search for a saddle and its ends in our DFT code, with the learned potential PET-MAD choosing the steps (110 atoms): 1,318 s on 16 vCPUs (Intel Xeon).", "rev-vdW-DF2 relaxation of a slab in our DFT code (108 atoms): 56 s on 16 vCPUs (AMD EPYC).", "rev-vdW-DF2 single point on a slab in our DFT code, with a search for lower electronic states, 3 runs (108 to 110 atoms): 35 to 566 s each on 16 vCPUs (AMD EPYC, Intel Xeon).", "r²SCAN+rVV10 single point on a slab in our DFT code, with a search for lower electronic states, 2 runs (108 to 110 atoms): 332 to 387 s each on 16 vCPUs (Intel Xeon).", "optB88-vdW single point on a slab in our DFT code, with a search for lower electronic states, 2 runs (108 to 110 atoms): 67 to 247 s each on 16 vCPUs (AMD EPYC, Intel Xeon).", "RPBE single point on a slab in our DFT code, with a search for lower electronic states, 2 runs (108 to 110 atoms): 151 to 180 s each on 16 vCPUs (Intel Xeon).", "searches for saddles and their ends with a learned potential, and not DFT (110 atoms): 14 s on one shared H100.", "rev-vdW-DF2 force constants of an adsorbate by finite differences in our DFT code (110 atoms): 314 s on 16 vCPUs (AMD EPYC)."]}